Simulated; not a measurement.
{"formula": "MgCrAu6", "space_group": "P4/mmm", "property": "Mössbauer parameters", "of": {"nucleus": "197Au"}, "method": {"name": "r²SCAN", "program": "dft", "known_error": "Those of linear gold(I) were 11 to 38% too small, and those of square-planar gold(III) up to 1.9 mm/s off, most of all where the measured one is near zero. These runs use the DFT code's usual PAW data, as the ground state did."}, "notes": ["The hyperfine field rests on the calculated magnetic order, leaves out its orbital and dipolar parts, which can be as large, and isn't given as a value. It has hardly been tested at this nucleus, and may be several times off.", "Spin–orbit coupling is left out, which can move the gradients at and beside Au. In our tests it moved some heavy elements' by next to nothing, and Bi's in Bi₂Se₃ by over half.", "The gradients are those of the magnetic state, whose order, uneven filling of the orbitals or slight distortion can give a site a gradient or an asymmetry that the structure's symmetry forbids.", "The remaining notes are on the crystal's structure and ground state.", "r²SCAN puts the magnetic metals Cr, Fe and Co too low in energy beside many of their compounds, so one that has been made can seem unstable, most of all where that element is among its competing phases.", "r²SCAN can give a metal moments that are too large, or that the real one lacks, and can choose the wrong order."], "caution": "The crystal's structure or ground state is in some doubt; see the notes after the results.", "values": {"sites": {"Au1": {"isomer_shift_mm_per_s": null, "quadrupole_splitting_mm_per_s": -0.94, "Vzz_1e21_V_per_m2": -8.85, "asymmetry": 0, "Vzz_axis": "along c", "contact_hyperfine_field_T": null}, "Au2": {"isomer_shift_mm_per_s": null, "quadrupole_splitting_mm_per_s": -0.32, "Vzz_1e21_V_per_m2": -3.03, "asymmetry": 0, "Vzz_axis": "along c", "contact_hyperfine_field_T": null}, "Au3": {"isomer_shift_mm_per_s": null, "quadrupole_splitting_mm_per_s": -0.59, "Vzz_1e21_V_per_m2": -5.57, "asymmetry": 0.2, "Vzz_axis": "at right angles to c", "contact_hyperfine_field_T": null}}}, "structure": {"cell": {"a": 4.093, "c": 8.215}, "sites": [["Mg", "1a", 0, 0, 0], ["Cr", "1b", 0, 0, 0.5], ["Au", "1c", 0.5, 0.5, 0], ["Au", "1d", 0.5, 0.5, 0.5], ["Au", "4i", 0, 0.5, 0.2509]], "relaxed_in": "r²SCAN", "starting_structure": "a calculated one from the Alexandria database"}, "ground_state": {"method": "r²SCAN", "program": "dft", "energy_above_hull_meV_per_atom": 33, "magnetic_order": "ferromagnetic", "kind_of_order_is_decided_in_this_method": false}, "notes_on_the_results": {"notes": ["The parameters are for atoms at rest. Velocities are for the γ ray of 77.3 keV. The splitting has the sign of eQVzz, for the ground level's tabulated quadrupole moment Q of +547 mb (Stone, IAEA, INDC(NDS)-0833, 2021). A site's number counts its element's sites in the structure's order.", "At Au1 the isomer shift comes out as +1.22 mm/s.", "At Au1 the calculation gives a contact hyperfine field of +3.4 T, counted as positive along the crystal's net spin moment.", "At Au2 the isomer shift comes out as +0.98 mm/s.", "At Au2 the calculation gives a contact hyperfine field of −95.0 T, counted as positive along the crystal's net spin moment.", "At Au3 the isomer shift comes out as +1.08 mm/s.", "At Au3 the calculation gives a contact hyperfine field of −35.3 T, counted as positive along the crystal's net spin moment.", "By Löwdin's projections in the DFT code, Au1's d orbitals hold 9.79 electrons, and dxy + dx²−y² − (dxz + dyz)/2 − dz² is +0.02, with z along the axis of Vzz; Au2's d orbitals hold 9.73 electrons, and dxy + dx²−y² − (dxz + dyz)/2 − dz² is 0.00, with z along the axis of Vzz; Au3's d orbitals hold 9.76 electrons, and dxy + dx²−y² − (dxz + dyz)/2 − dz² is +0.01, with z along the axis of Vzz. These counts move charge from anions to cations, so they compare only between sites with like neighbours, and to about 0.03 electron. A positive imbalance makes Vzz more positive, but uneven p orbitals, which aren't counted, often outweigh it.", "The isomer shift is against a source in Pt, from the density at the nucleus by a straight line that is fitted to the measured shifts of 12 sites. It misses those by nearly a fifth of their range, so the shift isn't given as a value.", "The remaining notes are on the crystal's structure and ground state.", "The magnetic order is undecided, since the lowest states are too close to rank with confidence."]}, "run_times": {"this_property": ["r²SCAN single point with electric field gradients (8 atoms, 2,744 k-points, spin-polarised): 1.9 min on 16 vCPUs (Intel Xeon).", "r²SCAN single point with electric field gradients on a coarser k-mesh as a check (8 atoms, 1,352 k-points, spin-polarised): 2.2 min on 4 vCPUs (Intel Xeon).", "r²SCAN single point (8 atoms, 720 k-points, spin-polarised): 74 s on 4 vCPUs (AMD EPYC).", "Together these used 44 vCPU-minutes."]}}